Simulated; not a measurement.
{"formula": "Tl4CeBi3Se8", "space_group": "R-3m", "property": "relaxed structure and formation energy", "method": {"name": "r²SCAN+rVV10", "program": "dft"}, "notes": ["A learned potential took the relaxation's first steps, and DFT finished it. No distortion of lower symmetry was looked for, except any that an order of spins or orbitals brings, so the crystal may be unstable against one.", "The values with spin–orbit coupling rest on a further run, with no atom moved and the spins started along c. All the others leave it out. In our tests on four compounds of Pb, formation energies lay 0.12 eV per atom below measured enthalpies on average without the coupling, and 0.03 below with it.", "The hull is built from a list of measured and predicted phases of these elements, in the same method. Most of those were relaxed by a learned potential and then loosely by DFT, which in a few left the potential's cell as it was.", "Without spin–orbit coupling, which lowers free atoms of Tl, Pb, Bi and Po, the cohesive energy is too high.", "A label such as Tl1 counts that element's sites, in the structure's order.", "The formation energy is relative to hcp Tl, fcc Ce, rhombohedral Bi and trigonal Se.", "Our list of phases has no other structure of this formula, so none was compared.", "r²SCAN leaves the 4f electron of trivalent Ce at the Fermi level, which can make an insulator a metal. A partly filled 4f shell has several states in r²SCAN, and a calculation can end in one that is up to 0.1 eV per atom above the lowest.", "Beside the open 4f shell of trivalent Ce, Eu or Yb, the gap in r²SCAN+rVV10 usually opens at the 4f levels, and was 4 to 8 times too narrow in our tests on five oxides.", "With spin–orbit coupling a gap in r²SCAN+rVV10 is usually too narrow, so it needn't be nearer the real one than the gap without.", "r²SCAN+rVV10 can choose the wrong magnetic order, or give one to a crystal that really has none.", "The moment on Ce is the spin alone, without the orbital moment, which opposes the spin and is usually larger."], "caution": "Some of these results are doubtful; see the notes after them.", "values": {"formation_energy_eV_per_atom": -0.771, "energy_above_hull_meV_per_atom": 2, "cohesive_energy_eV_per_atom": 3.46, "band_gap_eV": 0.1, "density_g_per_cm3": 7.7, "volume_Å3_per_atom": 29.87, "magnetic_order": "antiferromagnetic", "kind_of_order_is_decided_in_this_method": false, "net_moment_μB_per_formula_unit": 0.0, "formation_energy_with_spin_orbit_eV_per_atom": -0.685, "band_gap_with_spin_orbit_eV": 0.0, "dimensions_of_bonding": 3, "is_polar": false, "nearest_neighbours_Å": {"Bi–Se": 2.96, "Ce–Se": 2.97, "Tl–Se": 3.26}, "neighbours": {"Tl1": "6 Se at 3.26 Å [TlSe₆ octahedron, angles 81 to 99°]", "Tl2": "6 Se (2 at 3.26 and 4 at 3.27 Å) [TlSe₆ octahedron, angles 82 to 98°]", "Ce": "6 Se at 2.97 Å [CeSe₆ octahedron]", "Bi": "6 Se (4 at 2.96 and 2 at 2.97 Å) [BiSe₆ octahedron]", "Se1": "3 Bi at 2.97 Å and 3 Tl at 3.26 Å", "Se2": "2 Bi at 2.96 Å, 1 Ce at 2.97 Å and 3 Tl (1 at 3.26 and 2 at 3.27 Å)"}, "lowest_mixture_of_other_formulas": [{"formula": "TlBiSe2", "space_group": "R-3m", "share_of_atoms": 0.75, "formation_energy_eV_per_atom": -0.505, "structure_is_from": "the Materials Project"}, {"formula": "TlCeSe2", "space_group": "R-3m", "share_of_atoms": 0.25, "formation_energy_eV_per_atom": -1.577, "structure_is_by_analogy": true}], "energy_above_that_mixture_meV_per_atom": 2}, "structure": {"cell": {"a": 8.54, "c": 22.703}, "sites": [["Tl", "3a", 0, 0, 0], ["Tl", "9e", 0.5, 0, 0], ["Ce", "3b", 0, 0, 0.5], ["Bi", "9d", 0.5, 0, 0.5], ["Se", "6c", 0, 0, 0.2393], ["Se", "18h", 0.1671, 0.8329, 0.5722]], "relaxed_in": "r²SCAN+rVV10", "before_relaxation": {"source": "a calculated one from the Alexandria database", "space_group": "R-3m", "cell": {"a": 8.643, "c": 23.007}, "sites": [["Tl", "3a", 0, 0, 0], ["Tl", "9e", 0.5, 0, 0], ["Ce", "3b", 0, 0, 0.5], ["Bi", "9d", 0.5, 0, 0.5], ["Se", "6c", 0, 0, 0.2384], ["Se", "18h", 0.1656, 0.8344, 0.571]]}}, "notes_on_the_results": {"notes": ["Through its 6 Se, Tl1 shares edges with 6 Tl and 6 Bi, and corners with 6 Ce. Through its 6 Se, Tl2 shares edges with 6 Tl, 2 Ce and 4 Bi, and corners with 6 Bi. Through its 6 Se, Ce shares edges with 6 Tl and 6 Bi, and corners with 6 Tl. Through its 6 Se, Bi shares edges with 6 Tl, 2 Ce and 4 Bi, and corners with 6 Tl.", "The magnetic order is undecided, since the lowest states are too close to rank with confidence. The spins lie 8.5 Å or more apart and hardly couple, so they would be paramagnetic at all but the lowest temperatures.", "Whether the band gap is direct is left open, since the calculated cell, of 32 atoms, is nearly 8 copies of a smaller one, whose bands it folds together.", "With spin–orbit coupling it has no gap, as the valence and conduction bands overlap by at least 0.07 eV."], "on_the_method": {"known_error": "On compounds with a large volume per atom in our tests, it missed measured formation enthalpies by 0.06 eV per atom and volumes by 1.7% on average. Its competing phases and elements may have used any of our builds. Put on one zero, their energies agreed within 0.13 meV per atom in nine of ten, but about one magnetic run in fifty ended in another state."}}, "run_times": {"relaxation_and_ground_state": ["The learned potential PET-MAD, first guess at the structure, which DFT may not use (16 atoms): 17 s on 4 vCPUs (AMD EPYC).", "r²SCAN+rVV10 single point, 2 runs (16 atoms): 36 s (100 k-points, light settings) and 40 s (25 k-points, spin-polarised) on 4 vCPUs (AMD EPYC).", "r²SCAN+rVV10 single point, 8 runs (spin-polarised, light settings): from 16 s (16 atoms, 50 k-points) to 46 s (32 atoms, 50 k-points) on 16 vCPUs (AMD EPYC), summing to 4.0 min.", "r²SCAN+rVV10 relaxation, 3 runs (16 atoms, spin-polarised): from 1.8 min (448 k-points, 2 steps) to 3.4 min (108 k-points, 7 steps) on 16 vCPUs, summing to 7.1 min.", "r²SCAN+rVV10 relaxation (32 atoms, 256 k-points, spin-polarised, 2 steps): 7.2 min on 32 vCPUs (AMD EPYC).", "r²SCAN+rVV10 single point with band energies, 4 runs (32 atoms, spin-polarised): from 3.0 min (15 k-points, bands at 12 k-points) to 35 min (256 k-points, bands at 20 k-points) on 16 vCPUs, summing to 92 min.", "r²SCAN+rVV10+SOC single point with band energies (32 atoms, 15 k-points, bands at 12 k-points): 2.4 min on 16 vCPUs (Intel Xeon).", "Together these used 32 vCPU-hours."]}}